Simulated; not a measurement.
{"material": "InP₃ on Ge(001)", "family": "metallic compounds on silicon and germanium", "design": {"semiconductor": "Ge", "face": "(001)", "contact": "InP3"}, "name": "InP₃ on Ge(001)", "semiconductor": "Ge", "semiconductor_face": "(001)", "contact": "InP3", "contact_structure": "relaxed from COD 1536650", "contact_space_group": "R-3m", "spin": "none, so any magnetic order is left out", "terminating_element": null, "segregated_element": null, "method": "Periodic cells of alternating semiconductor and contact, each with two interfaces and its own orientation of the contact, which takes the strain. The learned potential PET-MAD chose each cell's endings and arrangement. Our DFT code then relaxed all but the semiconductor's middle in r²SCAN (PAW, 480 eV). A barrier joins r²SCAN's Fermi level to the bulk's HSE06 band edges through the electrostatic potential in that middle, with spin–orbit coupling in the valence edge. It and the interface energy are means of the cell's two interfaces. The interface energy is against the bulk semiconductor and the strained contact, whose strain energy is the learned potential's, at the chemical potentials given, which are in the middle of any range that is left free, and against the pure element for any added atoms. That with no reservoir has each cell at the potentials that favour it least, of those that the two crystals allow. A relaxation has settled once its forces are under 0.12 eV/Å and the next step promises under 0.03 eV, or once they are under 0.35 eV/Å and two steps have gained under 0.03 eV.", "check_against_measurements": {"summary": "This method failed its comparison with measurements on such contacts. Against published barriers of 12 compound contacts on Si and Ge, half of them sputtered nitrides and most with one reading, it was 0.30 eV off (root mean square). The difference between two contacts was 0.36 eV off, which is worse than the 0.26 eV of predicting none, and had the right sign in only 7 of 18 pairs that differ by 0.2 eV or more. Three of the nitrides, including the worst miss, had an amorphous layer at the interface, which the calculation lacks, but it fails without them too. SiGe and interface energies are unchecked. So these values are this method's, and aren't known to be a real contact's.", "properties": {}}, "known_limit": "In the comparison with measurements, six of the seven contacts on Ge whose electron barriers were calculated under 0.35 eV measure 0.49 to 0.60 eV. So a low calculated electron barrier on Ge, or a high one for holes, is probably not a real contact's.", "notes": ["with one cell, the barrier is that of the arrangement found, and another search could give a different one", "every interface is clean and at 0 K; the search lets the outer 3 to 4 Å of each crystal mix, which for a reactive metal can take up most or all of the contact, as that may be only 11 Å thick", "the search is short and can miss the lowest arrangement, and the barriers have no image lowering or band bending", "the k-mesh is shifted to leave out the zone's centre, so states at a band's very edge aren't sampled; a negative barrier means that the Fermi level lies in the band, and its size is rough", "VASP supplied the band edges' small steps from the k-mesh to the true extrema, and the spin–orbit shift"], "electron_barrier_eV": 0.4, "hole_barrier_eV": 0.25, "hse06_band_gap_eV": 0.65, "interface_energy_J_per_m2": 0.84, "interface_energy_with_no_reservoir_J_per_m2": 0.88, "values_are": "means over the cells", "cells_without_a_result": 0, "barrier_standard_error_eV": 0.14, "barrier_standard_error_is": "from the 0.14 eV by which such a contact's cells usually scatter", "chemical_potentials_against_the_elements_eV": {"Ge": 0.0, "In": -0.29, "P": -0.1}, "cells": [{"contact_face": "(11-23)", "contact_strains_percent": [4.0, -5.0], "area_angstrom2": 64.4, "formula": "Ge67In11P29", "electron_barrier_eV": 0.4, "hole_barrier_eV": 0.25, "interface_energy_J_per_m2": 0.84, "rough_electron_barriers_at_the_semiconductors_upper_and_lower_faces_from_the_field_in_its_middle_eV": [0.32, 0.49], "k_mesh": [6, 2, 1], "largest_force_eV_per_angstrom": 0.113, "relaxation_settled": true, "thickest_mixed_layer_angstrom": 0.2, "contact_atoms": 40, "contact_atoms_over_3.6_angstrom_from_the_semiconductors": 25, "structure_from_the_learned_potential": {"lattice_angstrom": [[4.013, 4.013, 0.0], [-8.027, 8.027, 0.0], [0.172, 2.326, 37.685]], "species": ["In", "P", "P", "P", "P", "P", "In", "P", "P", "In", "P", "In", "P", "Ge", "Ge", "Ge", "Ge", "Ge", "Ge", "Ge", "Ge", "Ge", "Ge", "Ge", "Ge", "Ge", "Ge", "Ge", "Ge", "Ge", "Ge", "Ge", "Ge", "Ge", "Ge", "Ge", "Ge", "Ge", "Ge", "Ge", "Ge", "Ge", "Ge", "Ge", "Ge", "Ge", "Ge", "Ge", "Ge", "Ge", "Ge", "Ge", "Ge", "Ge", "Ge", "Ge", "Ge", "Ge", "Ge", "Ge", "Ge", "Ge", "Ge", "Ge", "Ge", "Ge", "Ge", "Ge", "Ge", "Ge", "Ge", "Ge", "Ge", "Ge", "Ge", "Ge", "Ge", "Ge", "Ge", "P", "Ge", "P", "P", "In", "In", "P", "P", "P", "P", "P", "P", "In", "In", "P", "P", "P", "P", "In", "P", "P", "In", "P", "P", "P", "P", "In", "P"], "cartesian_positions_angstrom": [[-1.243, 7.736, -15.619], [1.776, 2.249, -14.636], [-0.044, 1.041, -14.067], [-1.831, 2.478, -14.093], [-1.78, 6.04, -13.578], [-5.996, 6.712, -13.399], [-4.187, 9.062, -13.235], [-0.616, 4.193, -13.496], [-4.792, 5.444, -11.969], [0.313, 6.79, -11.988], [-3.011, 6.694, -11.837], [0.096, 1.055, -11.495], [-4.114, 10.467, -11.02], [-1.957, 1.977, -10.058], [-2.088, 9.998, -9.955], [-1.597, 6.065, -10.02], [-6.056, 10.031, -9.861], [-1.99, 4.002, -8.642], [1.877, 4.063, -8.519], [-2.011, 7.974, -8.535], [-5.915, 8.014, -8.498], [3.999, 4.011, -7.171], [-3.991, 4.036, -7.159], [-0.078, 4.024, -7.077], [-3.965, 8.014, -7.046], [-0.005, 1.991, -5.692], [-0.005, 6.05, -5.69], [-4.001, 5.997, -5.668], [-4.013, 10.058, -5.683], [-2.007, 10.033, -4.257], [2.007, 2.007, -4.257], [2.007, 6.02, -4.257], [-2.007, 6.02, -4.257], [-6.02, 8.027, -2.838], [2.007, 4.013, -2.838], [-2.007, 4.013, -2.838], [-2.007, 8.027, -2.838], [0.0, 8.027, -1.419], [-4.013, 8.027, -1.419], [4.013, 4.013, -1.419], [0.0, 4.013, -1.419], [-4.013, 6.02, 0.0], [-4.013, 10.033, 0.0], [0.0, 2.007, 0.0], [0.0, 6.02, 0.0], [2.007, 6.02, 1.419], [-2.007, 6.02, 1.419], [-2.007, 10.033, 1.419], [2.007, 2.007, 1.419], [-2.007, 4.013, 2.838], [-2.007, 8.027, 2.838], [-6.02, 8.027, 2.838], [2.007, 4.013, 2.838], [4.013, 4.013, 4.257], [0.0, 4.013, 4.257], [0.0, 8.027, 4.257], [-4.013, 8.027, 4.257], [0.019, 2.011, 5.681], [-0.015, 6.017, 5.685], [-4.033, 6.017, 5.676], [-4.014, 10.033, 5.686], [2.014, 6.014, 7.081], [-2.042, 6.026, 7.104], [-2.014, 10.033, 7.119], [-6.006, 10.015, 7.129], [-2.056, 4.005, 8.502], [2.076, 4.02, 8.518], [-2.088, 8.029, 8.547], [-6.001, 8.004, 8.578], [0.013, 4.015, 9.819], [-0.082, 8.01, 9.928], [-7.979, 7.979, 10.023], [-4.039, 8.057, 10.082], [-0.115, 5.966, 11.276], [0.179, 2.066, 11.26], [-4.116, 5.974, 11.418], [-4.037, 10.042, 11.63], [-1.95, 2.046, 12.414], [-2.07, 5.828, 12.796], [-5.986, 6.051, 12.887], [1.888, 2.142, 13.139], [-1.545, 3.817, 13.892], [2.41, 4.397, 14.007], [-1.602, 7.891, 14.342], [-6.428, 7.914, 14.923], [-3.186, 3.384, 15.272], [1.009, 5.186, 15.55], [-4.216, 9.973, 15.736], [-2.944, 8.35, 16.498], [-4.464, 6.736, 16.662], [-5.116, 10.586, 17.635], [-2.938, 4.743, 17.741], [-1.342, 1.242, 17.535], [-6.65, 9.057, 18.12], [-0.757, 6.848, 18.341], [-5.357, 7.345, 18.586], [0.549, 5.288, 19.173], [-3.198, 9.452, 19.098], [-0.84, 3.572, 19.171], [-1.697, 7.528, 20.23], [0.699, 1.81, 20.654], [-3.097, 5.821, 20.384], [2.763, 3.805, 21.132], [-1.793, 4.337, 21.318], [-3.825, 10.242, 21.664], [0.514, 6.398, 21.666], [-5.27, 8.677, 22.232]]}, "structure_relaxed_in_r2scan": {"lattice_angstrom": [[4.013, 4.013, 0.0], [-8.027, 8.027, 0.0], [0.13, 2.342, 37.64]], "species": ["In", "P", "P", "P", "P", "P", "In", "P", "P", "In", "P", "In", "P", "Ge", "Ge", "Ge", "Ge", "Ge", "Ge", "Ge", "Ge", "Ge", "Ge", "Ge", "Ge", "Ge", "Ge", "Ge", "Ge", "Ge", "Ge", "Ge", "Ge", "Ge", "Ge", "Ge", "Ge", "Ge", "Ge", "Ge", "Ge", "Ge", "Ge", "Ge", "Ge", "Ge", "Ge", "Ge", "Ge", "Ge", "Ge", "Ge", "Ge", "Ge", "Ge", "Ge", "Ge", "Ge", "Ge", "Ge", "Ge", "Ge", "Ge", "Ge", "Ge", "Ge", "Ge", "Ge", "Ge", "Ge", "Ge", "Ge", "Ge", "Ge", "Ge", "Ge", "Ge", "Ge", "Ge", "P", "Ge", "P", "P", "In", "In", "P", "P", "P", "P", "P", "P", "In", "In", "P", "P", "P", "P", "In", "P", "P", "In", "P", "P", "P", "P", "In", "P"], "cartesian_positions_angstrom": [[-1.248, 7.737, -15.554], [1.817, 2.228, -14.608], [-0.005, 0.985, -14.006], [-1.802, 2.387, -13.979], [-1.737, 6.037, -13.553], [-6.018, 6.582, -13.408], [-4.212, 9.036, -13.196], [-0.6, 4.167, -13.498], [-4.811, 5.399, -11.944], [0.25, 6.611, -11.806], [-3.061, 6.683, -11.869], [0.155, 1.09, -11.441], [-4.071, 10.495, -11.024], [-1.872, 2.011, -10.041], [-2.071, 10.02, -9.926], [-1.732, 6.079, -9.978], [-6.003, 10.058, -9.85], [-2.005, 4.015, -8.604], [1.879, 4.086, -8.518], [-2.035, 7.998, -8.509], [-5.92, 8.039, -8.478], [3.986, 4.012, -7.167], [-4.006, 4.023, -7.145], [-0.07, 4.039, -7.073], [-3.981, 8.026, -7.021], [-0.003, 1.999, -5.697], [-0.007, 6.048, -5.678], [-4.001, 5.994, -5.669], [-4.017, 10.066, -5.676], [-2.007, 10.033, -4.257], [2.007, 2.007, -4.257], [2.007, 6.02, -4.257], [-2.007, 6.02, -4.257], [-6.02, 8.027, -2.838], [2.007, 4.013, -2.838], [-2.007, 4.013, -2.838], [-2.007, 8.027, -2.838], [0.0, 8.027, -1.419], [-4.013, 8.027, -1.419], [4.013, 4.013, -1.419], [0.0, 4.013, -1.419], [-4.013, 6.02, 0.0], [-4.013, 10.033, 0.0], [0.0, 2.007, 0.0], [0.0, 6.02, 0.0], [2.007, 6.02, 1.419], [-2.007, 6.02, 1.419], [-2.007, 10.033, 1.419], [2.007, 2.007, 1.419], [-2.007, 4.013, 2.838], [-2.007, 8.027, 2.838], [-6.02, 8.027, 2.838], [2.007, 4.013, 2.838], [4.013, 4.013, 4.257], [0.0, 4.013, 4.257], [0.0, 8.027, 4.257], [-4.013, 8.027, 4.257], [0.012, 2.011, 5.676], [-0.009, 6.016, 5.685], [-4.025, 6.015, 5.671], [-4.015, 10.032, 5.682], [2.018, 6.015, 7.084], [-2.035, 6.021, 7.098], [-2.009, 10.022, 7.106], [-6.014, 10.01, 7.115], [-2.042, 4.008, 8.502], [2.072, 4.01, 8.503], [-2.062, 8.022, 8.536], [-6.002, 7.996, 8.552], [0.023, 4.018, 9.812], [-0.059, 8.01, 9.928], [-7.981, 7.956, 9.997], [-4.034, 8.032, 10.047], [-0.087, 5.968, 11.276], [0.165, 2.043, 11.219], [-4.098, 5.975, 11.412], [-4.031, 10.006, 11.58], [-1.935, 2.044, 12.414], [-2.043, 5.837, 12.798], [-5.995, 6.024, 12.854], [1.884, 2.15, 13.068], [-1.512, 3.818, 13.868], [2.455, 4.388, 13.998], [-1.545, 7.896, 14.351], [-6.576, 7.938, 14.763], [-3.128, 3.412, 15.265], [1.074, 5.22, 15.538], [-4.182, 9.992, 15.716], [-2.905, 8.389, 16.503], [-4.422, 6.752, 16.676], [-5.112, 10.634, 17.592], [-2.961, 4.782, 17.815], [-1.292, 1.302, 17.496], [-6.6, 9.053, 18.078], [-0.791, 6.894, 18.316], [-5.31, 7.37, 18.602], [0.555, 5.31, 19.075], [-3.197, 9.477, 19.108], [-0.804, 3.585, 18.992], [-1.68, 7.546, 20.223], [0.633, 1.832, 20.611], [-3.096, 5.839, 20.487], [2.742, 3.819, 21.1], [-1.797, 4.364, 21.436], [-3.866, 10.255, 21.602], [0.52, 6.389, 21.619], [-5.306, 8.659, 22.162]]}}], "run_times": ["structure search with the learned potential PET-MAD (107 atoms): 301 s on 16 vCPUs (Intel Xeon).", "r²SCAN relaxation in our DFT code (107 atoms): 117 s on 16 vCPUs (AMD EPYC).", "r²SCAN single point in our DFT code (107 atoms): 266 s on 16 vCPUs (AMD EPYC)."]}